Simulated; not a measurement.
{"formula": "CuRhSnS4", "space_group": "Imma", "property": "Mössbauer parameters", "of": {"nucleus": "119Sn"}, "method": {"name": "r²SCAN", "program": "dft", "known_error": "In our tests its isomer shifts missed 27 measured ones by 0.12 mm/s on average, and its splittings were typically a quarter off, and too large for tin(II)."}, "notes": ["The parameters are for atoms at rest. Velocities are for the γ ray of 23.87 keV. The splitting has the sign of eQVzz, for the excited level's tabulated quadrupole moment Q of −132 mb (Stone, IAEA, INDC(NDS)-0833, 2021).", "The isomer shift is against CaSnO₃ or SnO₂, from the density at the nucleus by a straight line that is fitted to the measured shifts of 27 sites. How well it ranks similar crystals hasn't been tested.", "Spin–orbit coupling is left out, which can move the gradients at and beside Sn. In our tests it moved some heavy elements' by next to nothing, and Bi's in Bi₂Se₃ by over half.", "The remaining notes are on the crystal's structure and ground state.", "r²SCAN puts Cu's and Ag's filled d levels too high, so such a compound's gap is typically 0.6 to 1.1 eV too narrow, and can close."], "values": {"sites": {"Sn": {"isomer_shift_mm_per_s": 1.45, "quadrupole_splitting_mm_per_s": 0.42, "Vzz_1e21_V_per_m2": -4.94, "asymmetry": 0.44, "Vzz_axis": "at 30° to its shortest bond (to S)"}}}, "structure": {"cell": {"a": 7.175, "b": 7.209, "c": 10.108}, "sites": [["Cu", "4e", 0, 0.25, 0.6304], ["Rh", "4c", 0.25, 0.25, 0.25], ["Sn", "4a", 0, 0, 0], ["S", "8h", 0, 0.0265, 0.2498], ["S", "8i", 0.2487, 0.25, 0.4864]], "relaxed_in": "r²SCAN", "starting_structure": "a calculated one from the Alexandria database"}, "ground_state": {"method": "r²SCAN", "program": "dft", "energy_above_hull_meV_per_atom": 0, "magnetic_order": "none"}, "notes_on_the_results": {"notes": ["By Löwdin's projections, Sn's valence shell holds 1.24 s and 1.95 p electrons, of which the p orbital along the axis of Vzz holds 0.67 electrons, and the two across it 0.64 each on average. These counts move charge from anions to cations, so they compare only between sites with like neighbours, and to about 0.03 electron. In our tests an imbalance of under 0.2 electron followed the gradient poorly. In a few test crystals an s electron was worth about +3.6 mm/s of shift, and a p electron −0.4."]}, "run_times": {"this_property": ["r²SCAN single point with electric field gradients (14 atoms, 144 k-points): 15 s on 4 vCPUs (AMD EPYC).", "r²SCAN single point (14 atoms, 144 k-points): 26 s on 4 vCPUs (AMD EPYC).", "Together these used 2.7 vCPU-minutes."]}}